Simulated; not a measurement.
{"formula": "BiNiSbO6", "space_group": "P4_2nm", "property": "a calculation that gave no result", "of": {"calculation": "a switching path"}, "method": {"name": "a switching path, for the crystal as relaxed in r²SCAN+U (U = 2.4 eV on Ni)", "program": "The DFT code for the ground state"}, "notes": ["The remaining notes are on the crystal's structure and ground state.", "In our tests on oxides of divalent Mn or Ni, the gap in r²SCAN with a U was mostly too narrow, by up to 1.8 eV.", "r²SCAN+U can choose the wrong magnetic order, or give one to a crystal that really has none."], "caution": "The crystal's structure or ground state is in some doubt; see the notes after the results.", "structure": {"cell": {"a": 4.747, "c": 9.491}, "sites": [["Bi", "2a", 0, 0, 0], ["Ni", "2a", 0, 0, 0.3317], ["Sb", "2a", 0, 0, 0.6653], ["O", "4c", 0.1871, 0.1871, 0.5035], ["O", "4c", 0.1943, 0.1943, 0.8246], ["O", "4c", 0.2021, 0.2021, 0.1684]], "relaxed_in": "r²SCAN+U (U = 2.4 eV on Ni)", "starting_structure": "a calculated one from the Alexandria database"}, "ground_state": {"method": "r²SCAN+U", "program": "dft", "energy_above_hull_meV_per_atom": 17, "magnetic_order": "antiferromagnetic"}, "notes_on_the_results": {"notes": ["The polarisation would be the change from a reference, a non-polar structure halfway to the reversed crystal, and each one that DFT was given couldn't be relaxed, or changed too far as it relaxed. The search found only far references, which take a large shear, or a shift of over 1.2 Å for some atom or 0.56 Å as a root mean square. A real crystal may well not switch by so long a route.", "The remaining notes are on the crystal's structure and ground state.", "The ground state's band edges weren't searched for again with spin–orbit coupling, so its gap with that may be too wide."]}, "run_times": {"this_calculation": ["r²SCAN+U relaxation, 2 runs (36 atoms, spin-polarised): 3.2 min (80 k-points, 7 steps) and 5.1 min (54 k-points, 27 steps) on 16 vCPUs (Intel Xeon).", "r²SCAN+U single point (36 atoms, 180 k-points, spin-polarised): 52 s on 16 vCPUs (AMD EPYC).", "Together these used 2.5 vCPU-hours."]}}